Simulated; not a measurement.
{"material": "amorphous Ta₇₈Zr₂₂ oxide", "family": "optical oxide films and glasses", "design": {"base": "Ta", "second": "Zr", "second_percent": 22, "third": null, "third_percent": 0, "fourth": null, "fourth_percent": 0}, "nominal_atomic_percent": {"O": 70.5, "Ta": 23.01, "Zr": 6.49}, "method": "One cell of this glass, which learned potentials quenched from the melt and DFT then relaxed. One cell's values scatter about the glass's. Springs kept the hot anions from pairing. So fast a quench leaves more disorder than a real glass has, and the composition may really crystallise or unmix. VASP then calculated the cells in r²SCAN+rVV10 at one k-point, without spin. A cell counts as relaxed if no force is over 0.15 eV/Å. A learned potential proposes how the ions follow a strain or a field, and directions in which it slides are pinned. That can leave one cell's modulus a fifth too high. The moduli are Voigt's averages, an upper bound. Neighbours are counted within 1.32 times the cation's usual distance to its three nearest anions, and their means are over the cations. The mean bond length averages each kind of bond's median. The formation energy is from the elements' crystals and molecules, whose runs had their own cutoff and k-meshes, with no correction. The electrons' responses are plain r²SCAN's. The spectrum is of independent electrons on a finer mesh, with the empty bands raised by HSE06's shift. Tauc's line is fitted where α is 30,000 to 200,000 per cm, and no gap is given where it ends well below the cells' lowest transitions. The index is at 633 nm, from ε∞ in a finite field, with that spectrum's dispersion.", "check_against_measurements": {"summary": "Against measurements on dense films and bulk glasses of oxides and oxynitrides, this method's mean error, and its root-mean-square error in a change, were: density 1% low and 5% (45 cases); Young's modulus 18% low and 21% (29 cases); index 1% high and 3% (34 cases); dielectric constant κ 3% low and 37% (76 cases); Tauc gap 13% low and 23% (31 cases, and 1 with no value). Over amorphous materials of all sorts, they were 1% high and 2% for 50 bond lengths, and 1% high and 13% for 53 coordination numbers. No formation energy or thermal conductivity was compared.", "properties": {"density": {"bar": "met", "least_change_taken_as_resolved": "12%"}, "Young's modulus": {"bar": "missed, with an error in a change of 21% (23% among films), against a bar of 11% and 64% for predicting no change", "least_change_taken_as_resolved": "26%"}, "refractive index": {"bar": "missed, with an error in a change of 4.1% among films, against a bar of 3.5% and 19% for predicting no change", "least_change_taken_as_resolved": "7%"}, "dielectric constant κ": {"bar": "missed, with an error in a change of 37% (45% among films), against a bar of 15% and 90% for predicting no change", "least_change_taken_as_resolved": "57%"}, "Tauc gap": {"bar": "missed, with an error in a change of 23%, against a bar of 9% and 39% for predicting no change", "least_change_taken_as_resolved": "26%"}, "mean bond length": {"bar": "missed, with an error in a change of 2.7% among films, against a bar of 2% and 22% for predicting no change", "least_change_taken_as_resolved": "4%"}, "mean coordination number": {"bar": "missed, with an error in a change of 13% (15% among films), against a bar of 10% and 69% for predicting no change", "least_change_taken_as_resolved": "17%"}}}, "atoms_in_the_cell": {"O": 72, "Ta": 24, "Zr": 6}, "density_g_per_cm3": 7.319, "youngs_modulus_gpa": 109.92, "mean_coordination": 5.9, "mean_bond_length_angstrom": 2.006, "formation_energy_ev_per_atom": -3.144, "static_dielectric_constant": 19.05, "refractive_index": 2.137, "tauc_gap_ev": 4.622, "bulk_modulus_gpa": 87.871, "shear_modulus_gpa": 42.555, "electronic_dielectric_constant": 4.38, "hse06_gap_between_levels_at_gamma_ev": 4.716, "failures": [], "structure_from_the_learned_potential": {"cubic_cell_side_angstrom": 11.268, "positions_angstrom": {"O": [[6.066, 2.055, 3.117], [9.142, 5.802, 7.779], [9.365, 6.418, 3.923], [7.886, 5.008, 9.977], [7.291, 11.122, 10.095], [2.501, 8.191, 3.353], [2.388, 10.454, 4.985], [9.63, 6.618, 1.336], [6.3, 10.079, 7.582], [3.609, 5.986, 2.863], [0.925, 5.757, 0.445], [3.035, 10.106, 9.877], [3.432, 9.393, 7.374], [8.574, 1.277, 2.079], [2.382, 1.872, 11.261], [5.611, 8.478, 1.294], [10.32, 3.778, 3.458], [0.465, 10.566, 10.752], [4.474, 6.478, 9.394], [7.08, 7.487, 10.618], [4.443, 2.144, 5.822], [9.389, 9.367, 0.049], [10.849, 5.212, 5.856], [5.091, 9.671, 3.667], [2.276, 5.132, 5.725], [5.181, 4.358, 4.356], [7.879, 9.8, 4.524], [7.632, 5.235, 5.594], [4.454, 0.776, 8.421], [4.986, 4.551, 7.455], [0.802, 8.098, 10.117], [6.594, 8.022, 5.399], [6.842, 7.103, 7.672], [7.427, 2.724, 0.234], [5.361, 5.738, 0.737], [0.556, 8.319, 1.417], [1.751, 5.595, 8.838], [3.149, 7.717, 0.329], [9.888, 11.022, 9.014], [10.119, 1.808, 0.075], [1.787, 0.273, 7.438], [10.097, 1.144, 4.042], [1.581, 7.916, 5.939], [10.151, 9.702, 3.132], [8.824, 2.328, 9.035], [9.666, 3.833, 1.165], [3.149, 4.559, 10.83], [8.603, 8.783, 8.522], [2.861, 3.125, 7.959], [0.536, 1.375, 1.806], [0.279, 9.2, 7.915], [11.195, 10.324, 5.633], [4.365, 3.522, 1.885], [0.531, 1.984, 9.367], [6.12, 6.833, 3.357], [6.721, 1.925, 7.533], [3.733, 0.883, 3.214], [0.5, 2.633, 6.223], [2.45, 3.138, 3.883], [5.142, 1.409, 0.353], [7.995, 8.598, 2.078], [5.379, 9.185, 10.041], [6.689, 10.82, 1.579], [9.926, 7.179, 9.788], [8.654, 10.829, 6.538], [7.375, 4.773, 2.444], [4.762, 3.238, 9.596], [10.523, 4.507, 9.972], [2.455, 10.312, 1.369], [4.263, 6.957, 5.545], [1.099, 5.883, 3.538], [9.264, 8.027, 6.129]], "Ta": [[3.962, 2.836, 0.126], [6.604, 8.672, 3.45], [10.397, 9.262, 9.337], [4.593, 10.174, 8.579], [9.145, 5.212, 2.513], [4.206, 2.509, 3.936], [5.362, 5.244, 2.675], [8.126, 6.69, 9.09], [3.557, 4.903, 9.041], [5.005, 2.468, 7.62], [8.872, 3.44, 10.498], [5.134, 7.351, 11.135], [2.03, 9.272, 11.145], [0.309, 6.035, 10.025], [10.155, 2.179, 2.26], [1.617, 9.74, 6.524], [6.709, 1.421, 1.524], [9.923, 8.509, 1.642], [9.704, 10.73, 4.69], [0.577, 1.14, 11.109], [9.286, 6.128, 5.891], [7.695, 9.065, 6.596], [2.568, 6.764, 4.846], [1.376, 2.023, 7.702]], "Zr": [[0.861, 4.092, 4.758], [1.914, 6.748, 1.932], [8.103, 0.53, 8.448], [7.148, 9.573, 0.078], [5.876, 5.957, 6.153], [3.224, 10.187, 3.231]]}}, "structure_relaxed_by_dft": {"cubic_cell_side_angstrom": 11.108, "positions_angstrom": {"O": [[6.022, 1.948, 2.95], [7.954, 5.658, 6.947], [9.608, 6.912, 3.652], [7.699, 4.939, 9.558], [7.309, 11.098, 10.389], [2.569, 8.01, 3.341], [2.236, 10.407, 4.916], [9.593, 6.343, 1.276], [6.228, 10.188, 7.562], [3.53, 5.757, 2.959], [0.981, 5.565, 0.426], [2.93, 9.846, 9.734], [3.452, 9.306, 7.195], [8.5, 1.102, 2.041], [2.392, 1.789, 11.012], [5.505, 8.276, 1.309], [10.216, 3.815, 3.475], [0.398, 10.395, 10.676], [4.407, 6.436, 9.157], [6.957, 7.264, 10.406], [4.472, 2.012, 5.673], [9.354, 8.972, 0.14], [10.664, 5.398, 5.927], [4.961, 9.465, 3.884], [2.296, 5.056, 5.804], [5.331, 4.232, 4.261], [7.637, 9.776, 4.543], [7.999, 5.194, 4.489], [4.343, 0.836, 8.395], [5.096, 4.445, 7.204], [0.582, 7.899, 10.146], [6.956, 7.643, 5.152], [6.547, 7.525, 7.573], [7.188, 2.678, 0.251], [5.127, 5.63, 0.62], [0.625, 8.162, 1.543], [1.697, 5.498, 8.666], [3.055, 7.555, 0.321], [9.83, 10.952, 8.958], [9.943, 1.858, 0.113], [1.751, 0.273, 7.41], [9.949, 1.267, 4.098], [1.664, 7.792, 5.867], [9.922, 9.643, 3.171], [8.642, 2.282, 8.971], [9.347, 3.772, 1.286], [3.097, 4.423, 10.548], [8.301, 8.912, 8.675], [2.883, 3.1, 7.761], [0.573, 1.441, 1.8], [0.357, 9.073, 7.942], [10.972, 10.152, 5.631], [4.266, 3.428, 1.83], [0.504, 2.103, 9.282], [5.891, 6.73, 3.306], [6.72, 1.83, 7.406], [3.686, 0.844, 3.094], [0.357, 2.664, 6.244], [2.412, 3.101, 3.947], [5.007, 1.191, 0.341], [7.884, 8.274, 2.014], [5.361, 9.104, 9.946], [6.61, 10.393, 1.819], [9.738, 6.93, 9.066], [8.527, 10.75, 6.545], [7.199, 4.829, 2.07], [4.827, 3.225, 9.403], [10.288, 4.434, 9.886], [2.426, 10.196, 1.373], [4.42, 6.75, 5.587], [1.1, 5.799, 3.62], [9.184, 8.081, 6.394]], "Ta": [[3.982, 2.726, 0.041], [6.478, 8.589, 3.332], [10.191, 9.143, 9.306], [4.482, 10.087, 8.501], [8.936, 5.169, 2.646], [4.17, 2.434, 3.826], [5.321, 5.123, 2.482], [7.839, 6.676, 8.765], [3.541, 4.819, 8.787], [5.031, 2.438, 7.453], [8.626, 3.447, 10.374], [4.961, 7.291, 10.887], [1.91, 9.122, 11.082], [0.29, 5.918, 9.859], [9.992, 2.164, 2.274], [1.565, 9.595, 6.487], [6.652, 1.17, 1.415], [9.845, 8.182, 1.918], [9.493, 10.688, 4.728], [0.545, 1.158, 10.965], [9.193, 6.359, 5.545], [7.465, 9.008, 6.539], [2.719, 6.616, 4.838], [1.349, 2.027, 7.639]], "Zr": [[0.836, 4.078, 4.818], [1.902, 6.518, 1.95], [7.959, 0.442, 8.492], [7.185, 9.287, 0.14], [6.089, 5.665, 5.689], [3.145, 10.003, 3.266]]}}, "run_times": ["melt and quench on the learned potential PET-MAD-S 1.6 (with VASP's single points, to correct its pressure), 6 runs (98 to 102 atoms): 5,098 to 7,630 s each on 4 vCPUs (AMD EPYC, Intel Xeon).", "r²SCAN+rVV10 relaxation in VASP, 6 runs (98 to 102 atoms): 489 to 3,289 s each on 16 vCPUs (AMD EPYC, Intel Xeon).", "r²SCAN response to a field in VASP, 4 runs (98 to 102 atoms): 1,272 to 2,618 s each on 16 vCPUs (AMD EPYC, Intel Xeon).", "r²SCAN+rVV10 force constants in VASP, 4 runs (98 to 102 atoms): 349 to 826 s each on 16 vCPUs (AMD EPYC, Intel Xeon).", "r²SCAN+rVV10 elastic constants in VASP, 6 runs (98 to 102 atoms): 988 to 1,439 s each on 16 vCPUs (AMD EPYC, Intel Xeon).", "HSE06 levels in VASP, 4 runs (98 to 102 atoms): 282 to 401 s each on 16 vCPUs (AMD EPYC).", "r²SCAN optical spectrum in VASP, 4 runs (98 to 102 atoms): 492 to 1,250 s each on 16 vCPUs (AMD EPYC, Intel Xeon).", "r²SCAN response to a field in VASP (again, by damped steps, as the Born charges had missed their sum rule) (98 atoms): 3,393 s on 16 vCPUs (AMD EPYC)."]}